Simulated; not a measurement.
{"material": "amorphous SiO₂/largely crystalline HfO₂ with an oxide layer of Tm", "family": "dipole layers between amorphous silica and largely crystalline hafnia", "design": {"dopant": "Tm", "codopant": null, "share": 50}, "added_cations_1e14_per_cm2": {"Tm": 7.26}, "method": "Learned potentials made this structure. NEP89 quenched the two films, and PET-MAD relaxed them, and then, with every mass set to 25 u, melted the middle of the stack at 5000 K, held it at 3200 K for 4.5 ps, cooled it to 1400 K in 9 ps and then to 100 K, and relaxed it. r²SCAN in our DFT code at 500 eV (PAW, Γ point, dipole correction) then relaxed it for up to 12 steps, towards 0.12 eV/Å. Atoms tagged 0 stayed where the potentials put them, and those tagged 2 moved as one body. The undoped stacks' and crystalline oxides' values were calculated beforehand in our DFT code, with the same PAW files. A threshold shift is the vacuum step of a blank, which is the same stack with a layer of HfO₂, less this stack's. The learned potential is poor for open 4f shells, so it melted Lu in place of Tm, and only the DFT relaxation tells the two apart. There Tm is trivalent, with its 4f electrons held in the core, so their levels are left out of the gap.", "check_against_measurements": "This method missed its check: for six elements, differences between mean shifts were 0.32 V off, where 0.25 was allowed and predicting no change gives 0.44. That supports a large change's direction, and not its size. The other quantities are unchecked. No measured shift was compared for Tm.", "limits": "There is no silicon channel, gate metal or fixed charge, and the layer was put at the interface by hand. The potentials have no explicit long-range electrostatics. PET-MAD's energies favour large dipoles more than r²SCAN's do, so it probably exaggerates differences between layers. The slab's free faces can set its gap. The melt's height is fixed by an assumed volume for each oxide, which the added thickness mostly repeats.", "note": "This is one small glass. Its step scatters from glass to glass by 0.6 to 1.2 V, depending on the layer, so only the mean of many is a prediction. A state's shares are as our DFT code divides it among the atoms, and another division would give other shares.", "caution": "Some of these results are doubtful; see the notes after them.", "zero_of_the_shifts": "The blank only adds HfO₂ to HfO₂, which should shift nothing, yet its vacuum step lies 0.26 ± 0.05 V from that of the stack with no layer, for an unknown cause. So the zero of these shifts is unsure by about that much, and those from the blank were mostly more negative than the measured ones.", "threshold_shift_of_all_cells_V": {"mean": -0.266, "standard_error": 0.083, "cells": 126, "mean_from_the_stack_with_no_layer": -0.01}, "r2SCAN": {"vacuum_step_hafnia_less_silica_eV": -2.309, "slab_gap_eV": 3.609, "highest_filled_state_shares": {"O": 0.96, "Si": 0.03, "Hf": 0.0, "Tm": 0.02}, "lowest_empty_state_shares": {"O": 0.39, "Si": 0.0, "Hf": 0.61, "Tm": 0.0}, "threshold_shift_V": 0.944, "largest_force_left_eV_per_angstrom": 0.094, "dopants": {"Tm": {"effective_coordination_number": 5.14, "oxygen_bond_angstrom": 2.202, "share_of_its_oxygens_on_Si": 0.61, "share_of_its_oxygens_on_Hf": 0.48}}, "Si_O_Si_bridges": 34, "oxygens_on_one_Si": 27, "O_O_bonds": 0}, "structure_from_the_learned_potentials": {"cell_angstrom": [10.5, 10.5, 29.0], "elements": "O O O O O Si Si O Si Si Si Si O O O O O O Si O O O Si O Si Si O Si Si O O O O O O Si O O O O Si O O O O Si Si Si O O O Si Si Si O O O O O O O Si O O O Si O O Si Si O O Hf O O O Hf Hf O O O O Hf O O Hf O O Hf O Hf O O O Hf O O O O O Hf Hf O O O O O O O Hf O O O O O O O Hf Hf Hf Hf O O O O O Hf O O Hf Hf O O Hf Hf O O Hf Hf O Hf Hf O O Tm O Tm Tm O O Tm O O Tm O O O Tm Tm Tm O O O O", "tags": "00011101110100101100001110110011101000110001010010101100001001111000111112211211212111211122221112222112222221121112112221112222221211211211122111111111111111111111", "positions_angstrom": [[0.65, 7.372, 8.584], [7.923, 1.244, 8.812], [8.606, 9.774, 5.799], [0.096, 4.614, 12.852], [1.551, 6.591, 14.058], [7.612, 7.123, 9.974], [7.054, 9.508, 6.242], [7.399, 5.919, 11.074], [7.865, 2.888, 9.204], [5.447, 3.413, 11.026], [3.577, 5.791, 7.174], [2.114, 9.99, 11.669], [9.646, 9.429, 8.107], [1.666, 3.479, 5.247], [6.438, 8.123, 10.414], [0.365, 2.667, 7.346], [4.27, 9.862, 15.542], [0.767, 6.684, 11.331], [6.63, 6.561, 6.977], [2.725, 1.775, 6.869], [2.504, 6.864, 6.575], [7.392, 6.573, 8.422], [4.971, 0.593, 11.21], [1.571, 0.957, 11.654], [6.851, 2.763, 19.154], [6.426, 0.661, 8.55], [5.38, 0.318, 9.686], [9.707, 1.628, 14.312], [10.016, 9.482, 6.539], [9.395, 3.806, 5.475], [9.655, 0.301, 10.446], [9.15, 7.694, 10.184], [3.359, 6.876, 10.775], [0.58, 0.2, 6.356], [3.751, 9.998, 11.526], [1.262, 1.297, 7.359], [8.175, 3.65, 7.788], [7.003, 2.709, 5.548], [8.68, 3.069, 10.593], [4.672, 4.825, 10.684], [0.353, 3.848, 6.199], [1.536, 0.612, 8.787], [5.041, 6.431, 7.266], [6.314, 0.474, 12.069], [3.737, 4.37, 6.429], [0.413, 6.188, 12.855], [5.783, 1.675, 5.858], [3.136, 2.977, 5.864], [2.815, 0.294, 17.562], [4.432, 2.27, 5.13], [4.665, 7.318, 13.77], [7.929, 3.869, 6.201], [3.126, 5.374, 10.222], [0.117, 10.246, 9.344], [6.676, 9.743, 7.815], [6.801, 7.912, 6.072], [5.627, 1.62, 7.492], [6.175, 0.134, 5.416], [6.361, 3.622, 12.306], [0.434, 5.36, 6.816], [0.163, 8.031, 6.122], [0.253, 7.586, 10.125], [1.038, 9.122, 10.357], [6.303, 3.122, 9.654], [10.321, 1.239, 20.298], [0.928, 6.899, 7.028], [2.892, 5.455, 8.606], [7.207, 5.324, 6.09], [4.164, 0.54, 16.673], [3.6, 3.47, 15.197], [2.122, 4.316, 10.826], [7.347, 5.566, 14.457], [9.723, 3.125, 17.535], [1.532, 0.108, 21.857], [10.277, 8.213, 23.867], [6.756, 6.521, 20.176], [3.204, 7.481, 18.417], [3.28, 1.524, 22.34], [3.716, 1.901, 15.822], [4.912, 6.212, 18.301], [6.781, 0.154, 23.811], [0.826, 1.89, 17.991], [10.278, 6.773, 22.343], [8.162, 4.52, 17.824], [3.14, 3.962, 19.768], [8.579, 5.406, 19.683], [5.028, 7.887, 22.053], [7.074, 9.456, 19.399], [1.49, 0.413, 19.326], [3.275, 3.389, 13.655], [5.029, 9.361, 23.442], [8.54, 5.359, 21.857], [3.279, 0.155, 23.813], [8.526, 7.885, 22.055], [5.62, 6.158, 15.12], [3.307, 0.958, 20.131], [1.489, 9.606, 15.446], [6.775, 8.213, 23.869], [5.029, 2.639, 22.05], [6.78, 5.404, 23.812], [5.029, 4.11, 23.44], [1.515, 5.034, 19.836], [4.69, 8.742, 18.93], [10.282, 5.404, 23.817], [3.279, 5.406, 23.815], [3.28, 8.215, 23.867], [8.54, 0.107, 21.857], [1.531, 5.358, 21.858], [10.281, 0.153, 23.815], [1.362, 5.818, 15.986], [8.764, 2.539, 13.391], [8.53, 2.636, 22.055], [1.535, 6.167, 18.08], [5.466, 3.235, 18.529], [9.923, 9.889, 18.599], [1.528, 7.886, 22.056], [2.303, 4.057, 16.014], [3.079, 8.544, 14.672], [3.278, 6.775, 22.342], [6.777, 6.774, 22.343], [1.53, 9.36, 23.442], [1.83, 8.86, 19.023], [7.074, 3.991, 20.19], [10.267, 4.105, 19.329], [5.034, 0.112, 21.856], [10.281, 2.963, 23.864], [8.53, 9.359, 23.442], [6.778, 2.965, 23.866], [1.532, 2.636, 22.053], [1.532, 4.109, 23.442], [8.6, 0.315, 19.69], [3.282, 2.964, 23.866], [8.484, 7.035, 18.333], [4.929, 4.817, 19.749], [6.778, 1.526, 22.341], [10.313, 6.563, 20.199], [0.797, 1.918, 14.129], [8.533, 4.11, 23.441], [6.495, 7.672, 18.54], [6.625, 1.416, 20.177], [5.064, 0.084, 19.612], [10.281, 1.523, 22.34], [5.03, 5.36, 21.856], [3.146, 6.518, 20.197], [8.545, 6.046, 16.259], [4.396, 2.152, 11.241], [5.248, 6.9, 11.578], [8.286, 1.118, 11.788], [9.623, 1.753, 15.952], [9.63, 7.06, 13.328], [1.721, 2.98, 12.343], [8.169, 2.009, 18.472], [9.343, 0.102, 13.771], [10.397, 8.812, 14.256], [3.053, 7.249, 16.255], [4.845, 4.427, 15.564], [6.591, 7.222, 16.517], [8.244, 4.528, 12.495], [1.449, 1.207, 16.053], [10.472, 7.892, 18.375], [10.223, 4.633, 16.239], [10.302, 7.371, 16.2], [5.387, 0.643, 17.699], [1.82, 9.032, 12.955]]}, "structure_after_r2SCAN": {"cell_angstrom": [10.5, 10.5, 29.0], "elements": "O O O O O Si Si O Si Si Si Si O O O O O O Si O O O Si O Si Si O Si Si O O O O O O Si O O O O Si O O O O Si Si Si O O O Si Si Si O O O O O O O Si O O O Si O O Si Si O O Hf O O O Hf Hf O O O O Hf O O Hf O O Hf O Hf O O O Hf O O O O O Hf Hf O O O O O O O Hf O O O O O O O Hf Hf Hf Hf O O O O O Hf O O Hf Hf O O Hf Hf O O Hf Hf O Hf Hf O O Tm O Tm Tm O O Tm O O Tm O O O Tm Tm Tm O O O O", "tags": "00011101110100101100001110110011101000110001010010101100001001111000111112211211212111211122221112222112222221121112112221112222221211211211122111111111111111111111", "positions_angstrom": [[0.65, 7.372, 8.584], [7.923, 1.244, 8.812], [8.606, 9.774, 5.799], [0.092, 4.488, 12.746], [1.584, 6.468, 13.897], [7.617, 7.128, 9.952], [7.054, 9.508, 6.242], [7.383, 5.898, 11.014], [7.846, 2.888, 9.179], [5.402, 3.351, 10.976], [3.577, 5.791, 7.174], [2.104, 9.884, 11.556], [9.646, 9.429, 8.107], [1.666, 3.479, 5.247], [6.475, 8.15, 10.413], [0.365, 2.667, 7.346], [4.287, 9.726, 15.281], [0.742, 6.65, 11.285], [6.63, 6.561, 6.977], [2.725, 1.775, 6.869], [2.504, 6.864, 6.575], [7.392, 6.573, 8.422], [4.929, 0.536, 11.21], [1.616, 0.861, 11.54], [6.84, 2.586, 18.84], [6.426, 0.661, 8.55], [5.411, 0.3, 9.703], [9.712, 1.501, 14.132], [10.016, 9.482, 6.539], [9.395, 3.806, 5.475], [9.666, 0.301, 10.432], [9.141, 7.706, 10.181], [3.361, 6.863, 10.774], [0.58, 0.2, 6.356], [3.748, 9.893, 11.484], [1.262, 1.297, 7.359], [8.175, 3.65, 7.788], [7.003, 2.709, 5.548], [8.663, 3.08, 10.558], [4.645, 4.777, 10.666], [0.353, 3.848, 6.199], [1.536, 0.612, 8.787], [5.041, 6.431, 7.266], [6.218, 0.409, 12.134], [3.737, 4.37, 6.429], [0.406, 6.053, 12.76], [5.783, 1.675, 5.858], [3.136, 2.977, 5.864], [2.935, 0.203, 17.342], [4.432, 2.27, 5.13], [4.661, 7.23, 13.661], [7.929, 3.869, 6.201], [3.12, 5.372, 10.206], [0.114, 10.248, 9.321], [6.676, 9.743, 7.815], [6.801, 7.912, 6.072], [5.627, 1.62, 7.492], [6.175, 0.134, 5.416], [6.367, 3.503, 12.224], [0.434, 5.36, 6.816], [0.163, 8.031, 6.122], [0.234, 7.57, 10.099], [1.032, 9.092, 10.31], [6.273, 3.08, 9.61], [10.32, 1.059, 20.007], [0.928, 6.899, 7.028], [2.892, 5.455, 8.606], [7.207, 5.324, 6.09], [4.253, 0.415, 16.394], [3.648, 3.358, 15.034], [2.072, 4.347, 10.776], [7.235, 5.488, 14.282], [9.731, 2.966, 17.272], [1.53, -0.108, 21.553], [10.275, 7.997, 23.563], [6.74, 6.321, 19.893], [3.228, 7.332, 18.145], [3.278, 1.308, 22.037], [3.812, 1.77, 15.55], [4.939, 6.063, 17.985], [6.779, -0.062, 23.508], [0.864, 1.746, 17.745], [10.276, 6.557, 22.04], [8.167, 4.362, 17.527], [3.157, 3.791, 19.461], [8.582, 5.218, 19.383], [5.026, 7.671, 21.75], [7.071, 9.304, 19.154], [1.512, 0.258, 19.045], [3.288, 3.379, 13.501], [5.027, 9.145, 23.138], [8.538, 5.143, 21.554], [3.277, -0.061, 23.51], [8.524, 7.669, 21.752], [5.556, 6.089, 15.043], [3.307, 0.808, 19.879], [1.485, 9.474, 15.304], [6.773, 7.997, 23.566], [5.027, 2.423, 21.746], [6.778, 5.188, 23.509], [5.027, 3.894, 23.137], [1.534, 4.845, 19.538], [4.7, 8.595, 18.638], [10.28, 5.188, 23.513], [3.277, 5.19, 23.511], [3.278, 7.999, 23.564], [8.538, -0.109, 21.554], [1.529, 5.142, 21.554], [10.279, -0.063, 23.511], [1.396, 5.626, 15.773], [8.736, 2.454, 13.3], [8.527, 2.42, 21.751], [1.55, 6.019, 17.827], [5.455, 3.067, 18.218], [9.908, 9.729, 18.304], [1.526, 7.67, 21.753], [2.326, 3.856, 15.885], [3.064, 8.412, 14.459], [3.276, 6.559, 22.039], [6.775, 6.558, 22.04], [1.527, 9.144, 23.139], [1.856, 8.722, 18.733], [7.071, 3.806, 19.883], [10.271, 3.931, 19.063], [5.032, -0.104, 21.553], [10.279, 2.747, 23.561], [8.528, 9.143, 23.139], [6.775, 2.749, 23.562], [1.53, 2.42, 21.749], [1.53, 3.893, 23.138], [8.6, 0.157, 19.383], [3.279, 2.748, 23.563], [8.495, 6.857, 18.08], [4.945, 4.658, 19.431], [6.776, 1.31, 22.038], [10.321, 6.375, 19.918], [0.792, 1.808, 13.931], [8.53, 3.894, 23.138], [6.523, 7.538, 18.298], [6.613, 1.257, 19.877], [5.05, -0.056, 19.283], [10.278, 1.307, 22.037], [5.028, 5.144, 21.552], [3.171, 6.33, 19.905], [8.566, 5.929, 15.961], [4.339, 2.096, 11.188], [5.284, 6.863, 11.527], [8.18, 1.074, 11.694], [9.656, 1.575, 15.768], [9.597, 6.853, 13.316], [1.738, 2.884, 12.188], [8.171, 1.85, 18.18], [9.327, -0.006, 13.583], [10.373, 8.699, 14.128], [3.11, 7.072, 16.028], [4.86, 4.318, 15.458], [6.648, 7.196, 16.297], [8.235, 4.458, 12.387], [1.536, 1.114, 15.818], [10.483, 7.73, 18.124], [10.244, 4.485, 15.995], [10.346, 7.224, 15.998], [5.502, 0.481, 17.398], [1.772, 8.923, 12.83]]}, "notes_on_the_results": {"known_limit": "Where our DFT code holds a lanthanide's 4f shell in the core, it uses pslibrary's PAW files with an added f projector. That projector was set by agreement with VASP, so a repeat in VASP isn't wholly independent. "}, "run_times": ["melt and quench of 2 cells with the learned potential PET-MAD, 64 runs (164 atoms): 2,026 to 4,630 s each on 4 vCPUs (AMD EPYC, Intel Xeon).", "r²SCAN relaxation in our DFT code, 127 runs (164 atoms): 117 to 1,345 s each on 16 vCPUs (AMD EPYC, Intel Xeon).", "HSE06 single point in our DFT code, 4 runs (164 atoms): 503 to 930 s each on 16 vCPUs (AMD EPYC, Intel Xeon)."]}